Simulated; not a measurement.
{"formula": "Ti3Ni2IrAl3", "space_group": "P-62m", "property": "a calculation that gave no result", "of": {"calculation": "magnetocrystalline anisotropy", "settings": {"functional": "r2SCAN", "self-consistent": false}}, "method": {"name": "magnetocrystalline anisotropy, for the crystal as relaxed in r²SCAN", "program": "dft"}, "caution": "The crystal's structure or ground state is in some doubt; see the notes after the results.", "structure": {"cell": {"a": 7.113, "c": 2.943}, "sites": [["Ti", "3f", 0.382, 0, 0], ["Ni", "2d", "1/3", "2/3", 0.5], ["Ir", "1a", 0, 0, 0], ["Al", "3g", 0.7075, 0, 0.5]], "relaxed_in": "r²SCAN", "starting_structure": "a calculated one from the Open Quantum Materials Database"}, "ground_state": {"method": "r²SCAN", "program": "dft", "energy_above_hull_meV_per_atom": 97, "magnetic_order": "ferromagnetic"}, "notes_on_the_results": {"notes": ["The anisotropy is not settled, since the spins' response to spin–orbit coupling could not be solved.", "The remaining notes are on the crystal's structure and ground state.", "DFT often gives a metal weak moments that the real one lacks, so this one's may not be real."]}, "run_times": {"this_calculation": ["r²SCAN single point with force-theorem magnetic anisotropy, stopped by an error (9 atoms, 351 k-points, spin-polarised): 42 s on 16 vCPUs (Intel Xeon)."]}}